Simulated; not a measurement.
{"material": "Cmcm YSi(010) on P4/mmm CoPt(100)", "family": "joints between two conductors", "design": {"substrate": "CoPt", "film": "YSi", "fit": 1}, "method": "Our DFT code. r²SCAN+rVV10 with PAW at 480 eV and a dipole correction, on two stoichiometric slabs that meet at one interface, in vacuum. Each slab is about 12 Å thick. The learned potential PET-MAD, with D3, thins the strained film, relaxes each slab's far face, and searches the placings of a few stored endings. It moves a magnetic metal, and some other magnets, only as a whole, and those thin as a usual metal does. For up to three pairs of endings, DFT then relaxes up to 6 Å on each side of the interface, with the rest of the film rigid, and the same atoms of each slab alone. The values are those of the pair with the highest work of separation less the cost of its two cuts, which is the potential's less what the bare slabs gain in DFT. The crystals were relaxed once beforehand in VASP's r²SCAN+rVV10, and PET-MAD ranked their faces.", "check_against_measurements": {"summary": "The works were compared with published values for 30 pairs. The 6 pairs of solid elements, whose values rest on estimated surface energies, were 0.27 J/m² off (root mean square), but the 24 of a metal on a carbide, nitride or boride, mostly measured as liquid drops and then raised by 28% (the median by which the solid metals' calculated surface energies exceed their liquids' measured surface tensions), were 1.3 J/m² too high on average, and their differences hardly beat predicting none (1.15 against 1.26 J/m²). The work functions of 41 faces, nearly all of elements, were 0.31 eV off, and 0.11 eV too low on average. Works between other compounds, and the distance, are unchecked. About a fifth of the library was added after this comparison: most of its magnets, ordered alloys and semimetals, every crystal of over 24 atoms, and those with Pr, Nd or a noble gas.", "properties": {"work of separation": {"bar": "missed, with an error in a change of 1.18 J/m², against a bar of 0.45 and 1.44 for predicting no change", "least_change_taken_as_resolved": "1.45 J/m²"}, "contact potential": {"bar": "missed, with an error in a change of 0.41 eV, against a bar of 0.30 and 0.82 for predicting no change", "least_change_taken_as_resolved": "0.45 eV"}}}, "no_result": "The electrons did not reach self-consistency.", "run_times": ["structure search with the learned potential PET-MAD and D3 (86 atoms): 132 s on 16 vCPUs (AMD EPYC).", "r²SCAN+rVV10 relaxation of a slab in our DFT code, 5 runs (50 to 86 atoms): 160 to 3,920 s each on 16 vCPUs (Intel Xeon).", "r²SCAN+rVV10 single point of a slab in our DFT code, with no result: 8,760 s on 60 vCPUs (AMD EPYC).", "r²SCAN+rVV10 relaxation of a slab in our DFT code (36 atoms): 83 s on 16 vCPUs (Intel Xeon).", "r²SCAN+rVV10 single point of a slab in our DFT code, 2 runs (50 atoms): 100 to 116 s each on 16 vCPUs (AMD EPYC).", "r²SCAN+rVV10 single point of a slab in our DFT code (36 atoms): 127 s on 16 vCPUs (AMD EPYC).", "r²SCAN+rVV10 single point of a slab in our DFT code (86 atoms): 434 s on 60 vCPUs (AMD EPYC)."]}